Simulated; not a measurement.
{"material": "amorphous SiO₂/largely crystalline HfO₂ with an oxide layer of 50% Lu and 50% Mo", "family": "dipole layers between amorphous silica and largely crystalline hafnia", "design": {"dopant": "Lu", "codopant": "Mo", "share": 50}, "added_cations_1e14_per_cm2": {"Lu": 3.63, "Mo": 3.63}, "method": "Learned potentials made this structure. NEP89 quenched the two films, and PET-MAD relaxed them, and then, with every mass set to 25 u, melted the middle of the stack at 5000 K, held it at 3200 K for 4.5 ps, cooled it to 1400 K in 9 ps and then to 100 K, and relaxed it. r²SCAN at 500 eV (PAW, Γ point, dipole correction) then relaxed it for up to 12 steps, towards 0.12 eV/Å. Atoms tagged 0 stayed where the potentials put them, and those tagged 2 moved as one body. The undoped stacks' and crystalline oxides' values were calculated beforehand in the DFT code, with the same PAW files. A threshold shift is the vacuum step of a blank, which is the same stack with a layer of HfO₂, less this stack's.", "check_against_measurements": "This method missed its check: for six elements, differences between mean shifts were 0.32 V off, where 0.25 was allowed and predicting no change gives 0.44. That supports a large change's direction, and not its size. The other quantities are unchecked. No measured shift was compared for Lu. No measured shift was compared for Mo.", "limits": "There is no silicon channel, gate metal or fixed charge, and the layer was put at the interface by hand. The potentials have no explicit long-range electrostatics. PET-MAD's energies favour large dipoles more than r²SCAN's do, so it probably exaggerates differences between layers. The slab's free faces can set its gap. The melt's height is fixed by an assumed volume for each oxide, which the added thickness mostly repeats.", "note": "This is one small glass. Its step scatters from glass to glass by 0.6 to 1.2 V, depending on the layer, so only the mean of many is a prediction. A state's shares are as the DFT code divides it among the atoms, and another division would give other shares.", "zero_of_the_shifts": "The blank only adds HfO₂ to HfO₂, which should shift nothing, yet its vacuum step lies 0.26 ± 0.05 V from that of the stack with no layer, for an unknown cause. So the zero of these shifts is unsure by about that much, and those from the blank were mostly more negative than the measured ones. This layer's mean shift is negative from the blank and positive from the stack with no layer, so the calculation doesn't show which way it moves a threshold.", "threshold_shift_of_all_cells_V": {"mean": -0.122, "standard_error": 0.081, "cells": 127, "mean_from_the_stack_with_no_layer": 0.147}, "r2SCAN": {"vacuum_step_hafnia_less_silica_eV": -0.172, "slab_gap_eV": 2.437, "highest_filled_state_shares": {"O": 0.94, "Si": 0.0, "Hf": 0.06, "Mo": 0.0, "Lu": 0.0}, "lowest_empty_state_shares": {"O": 0.4, "Si": 0.0, "Hf": 0.03, "Mo": 0.57, "Lu": 0.0}, "threshold_shift_V": -0.796, "largest_force_left_eV_per_angstrom": 0.085, "dopants": {"Lu": {"effective_coordination_number": 4.98, "oxygen_bond_angstrom": 2.163, "share_of_its_oxygens_on_Si": 0.2, "share_of_its_oxygens_on_Hf": 0.7}, "Mo": {"effective_coordination_number": 4.28, "oxygen_bond_angstrom": 1.806, "share_of_its_oxygens_on_Si": 0.11, "share_of_its_oxygens_on_Hf": 0.67}}, "Si_O_Si_bridges": 44, "oxygens_on_one_Si": 8, "O_O_bonds": 0}, "structure_from_the_learned_potentials": {"cell_angstrom": [10.5, 10.5, 30.0], "elements": "O O O Si O O Si O O Si Si Si O O Si Si O Si O Si O Si Si Si O O Si O Si O O O Si Si O O Si O O Si O O Si O O O O O O O O O O Si O Si Si O O Si O O O O O O O O Si O O O O Hf Hf O O O O O O O O Hf Hf O O Hf O O O Hf O O O O Hf Hf O O O O Hf O Hf O O O Hf O Hf Hf O O O O O Hf Hf Hf O O O Hf Hf O O Hf O Hf O O O Hf O Hf O O O O Hf O Hf O O O Mo O O O O O O O O O O O Mo Lu Mo O Lu Lu Mo O O O O Lu", "tags": "01101111001111000100001000001101110101111011110100001100111001111000101021211221222121121211111111222211122221221211122112212211122222112112221111111111111111111111111111", "positions_angstrom": [[9.99, 1.163, 5.403], [6.762, 1.133, 10.976], [4.547, 6.305, 13.529], [6.334, 0.602, 7.193], [10.2, 8.194, 9.336], [7.697, 5.429, 12.788], [8.99, 4.737, 13.486], [7.888, 0.623, 19.214], [8.33, 4.993, 7.896], [7.31, 4.896, 9.16], [0.011, 1.632, 9.275], [4.213, 8.556, 9.872], [8.231, 9.456, 10.623], [0.308, 2.831, 10.297], [10.016, 8.405, 7.784], [2.273, 7.023, 7.013], [2.165, 5.665, 6.115], [7.491, 6.598, 11.695], [5.89, 4.426, 8.479], [10.462, 2.546, 6.192], [2.137, 4.033, 8.185], [7.879, 7.685, 5.97], [4.329, 4.673, 13.661], [8.198, 4.75, 6.279], [9.816, 9.944, 7.283], [5.176, 10.099, 6.641], [4.969, 8.501, 6.863], [7.59, 0.715, 6.175], [5.157, 0.82, 11.119], [6.869, 6.044, 10.232], [8.616, 7.689, 7.408], [4.343, 1.893, 10.267], [9.937, 4.15, 10.582], [9.552, 8.547, 10.764], [2.608, 6.528, 8.538], [8.348, 4.029, 10.117], [9.007, 10.452, 5.958], [0.318, 9.259, 11.463], [2.727, 4.833, 10.587], [7.725, 0.335, 9.965], [4.996, 0.687, 16.224], [3.49, 7.952, 6.419], [4.83, 7.524, 12.483], [8.978, 7.21, 11.474], [9.011, 1.194, 9.609], [4.756, 0.78, 12.699], [8.546, 9.016, 5.206], [9.924, 4.255, 12.209], [6.987, 0.029, 8.558], [0.841, 7.789, 7.063], [8.214, 6.169, 5.436], [1.482, 3.083, 5.832], [4.342, 7.31, 10.931], [3.521, 10.312, 13.149], [6.249, 7.796, 6.125], [5.566, 3.624, 7.081], [1.88, 5.222, 9.315], [6.45, 7.638, 12.334], [1.083, 0.476, 9.594], [2.477, 4.132, 6.6], [10.492, 2.224, 7.775], [8.555, 3.863, 14.723], [2.432, 0.036, 11.955], [2.632, 8.974, 9.828], [4.953, 3.984, 12.385], [5.664, 2.043, 7.393], [4.088, 3.887, 6.452], [4.992, 8.235, 8.452], [1.629, 9.922, 10.711], [6.736, 4.058, 6.032], [0.283, 5.307, 9.751], [9.41, 3.754, 5.849], [3.613, 0.523, 22.78], [9.261, 0.726, 20.678], [2.201, 5.78, 23.265], [4.008, 5.945, 16.878], [2.534, 9.304, 21.043], [8.822, 2.281, 24.744], [8.824, 9.277, 24.746], [5.052, 9.241, 20.851], [1.086, 0.53, 22.979], [6.337, 4.031, 22.98], [0.764, 9.281, 24.791], [4.685, 3.998, 17.036], [10.118, 0.529, 24.372], [5.03, 4.126, 19.127], [6.592, 5.415, 17.287], [2.202, 9.28, 23.265], [6.827, 9.223, 17.33], [8.823, 5.781, 24.747], [1.197, 5.793, 17.654], [6.523, 5.74, 19.451], [10.303, 5.537, 20.55], [7.853, 3.946, 19.106], [7.775, 5.747, 21.135], [2.857, 0.426, 18.697], [3.986, 7.532, 20.673], [2.493, 7.283, 16.895], [8.865, 7.524, 22.787], [3.572, 9.278, 24.738], [8.866, 0.525, 22.789], [0.763, 2.281, 24.793], [9.147, 7.611, 20.672], [5.382, 7.514, 18.932], [3.081, 10.402, 16.554], [6.338, 0.532, 22.979], [3.612, 4.027, 22.782], [1.084, 4.03, 22.977], [4.865, 7.53, 24.366], [4.028, 8.592, 16.506], [7.453, 9.281, 23.272], [2.2, 2.281, 23.264], [7.731, 9.218, 21.149], [6.011, 2.28, 24.793], [0.203, 7.494, 19.332], [7.666, 2.31, 21.159], [1.316, 1.202, 16.48], [4.865, 0.529, 24.365], [10.118, 4.029, 24.371], [6.435, 2.215, 19.414], [10.233, 2.439, 20.871], [1.087, 7.529, 22.979], [6.338, 7.531, 22.981], [3.65, 3.897, 20.692], [4.865, 4.029, 24.366], [6.012, 5.779, 24.794], [4.83, 4.058, 15.042], [6.595, 9.323, 19.476], [7.831, 7.474, 19.211], [7.452, 2.281, 23.271], [3.57, 2.278, 24.735], [3.572, 5.781, 24.736], [0.765, 5.779, 24.791], [10.117, 7.529, 24.371], [10.357, 3.212, 17.548], [9.034, 3.934, 20.762], [3.614, 7.526, 22.78], [4.987, 2.303, 20.836], [2.468, 5.886, 21.081], [8.862, 4.028, 22.789], [7.452, 5.781, 23.273], [6.012, 9.282, 24.793], [3.837, 0.538, 20.568], [1.595, 9.064, 17.134], [1.536, 6.838, 12.223], [5.001, 9.811, 10.514], [1.299, 5.893, 19.451], [2.942, 2.958, 17.495], [2.895, 0.082, 14.584], [10.17, 9.444, 20.729], [10.126, 5.809, 14.114], [5.029, 5.821, 20.892], [6.745, 9.603, 14.67], [5.4, 0.488, 19.147], [7.976, 1.269, 16.069], [2.609, 4.623, 13.702], [2.673, 7.315, 19.051], [1.853, 4.112, 19.457], [1.397, 6.004, 13.664], [1.264, 9.426, 19.287], [1.232, 2.178, 17.91], [2.571, 2.198, 21.138], [8.13, 3.443, 16.734], [5.721, 7.319, 16.795], [6.672, 0.073, 16.066], [6.238, 2.7, 17.392], [0.356, 0.944, 18.993], [1.925, 7.105, 14.923], [4.087, 8.782, 13.122], [4.489, 3.898, 10.447]]}, "structure_after_r2SCAN": {"cell_angstrom": [10.5, 10.5, 30.0], "elements": "O O O Si O O Si O O Si Si Si O O Si Si O Si O Si O Si Si Si O O Si O Si O O O Si Si O O Si O O Si O O Si O O O O O O O O O O Si O Si Si O O Si O O O O O O O O Si O O O O Hf Hf O O O O O O O O Hf Hf O O Hf O O O Hf O O O O Hf Hf O O O O Hf O Hf O O O Hf O Hf Hf O O O O O Hf Hf Hf O O O Hf Hf O O Hf O Hf O O O Hf O Hf O O O O Hf O Hf O O O Mo O O O O O O O O O O O Mo Lu Mo O Lu Lu Mo O O O O Lu", "tags": "01101111001111000100001000001101110101111011110100001100111001111000101021211221222121121211111111222211122221221211122112212211122222112112221111111111111111111111111111", "positions_angstrom": [[9.99, 1.163, 5.403], [6.804, 1.215, 10.917], [4.613, 6.51, 13.52], [6.334, 0.602, 7.193], [10.229, 8.24, 9.33], [7.752, 5.562, 12.798], [9.137, 4.987, 13.442], [8.237, 1.107, 19.192], [8.33, 4.993, 7.896], [7.31, 4.896, 9.16], [0.04, 1.662, 9.282], [4.225, 8.655, 9.853], [8.238, 9.488, 10.616], [0.297, 2.87, 10.301], [10.016, 8.405, 7.784], [2.273, 7.023, 7.013], [2.165, 5.665, 6.115], [7.522, 6.673, 11.657], [5.89, 4.426, 8.479], [10.462, 2.546, 6.192], [2.137, 4.033, 8.185], [7.879, 7.685, 5.97], [4.38, 4.889, 13.701], [8.198, 4.75, 6.279], [9.816, 9.944, 7.283], [5.176, 10.099, 6.641], [4.969, 8.501, 6.863], [7.59, 0.715, 6.175], [5.189, 0.978, 11.024], [6.865, 6.054, 10.226], [8.616, 7.689, 7.408], [4.43, 2.097, 10.181], [9.928, 4.193, 10.561], [9.577, 8.609, 10.75], [2.608, 6.528, 8.538], [8.336, 4.033, 10.116], [9.007, 10.452, 5.958], [0.329, 9.336, 11.45], [2.64, 4.89, 10.616], [7.749, 0.365, 9.944], [5.283, 1.17, 16.12], [3.49, 7.952, 6.419], [4.912, 7.701, 12.469], [9.018, 7.242, 11.399], [9.051, 1.188, 9.583], [4.791, 0.978, 12.592], [8.546, 9.016, 5.206], [9.95, 4.359, 12.169], [6.987, 0.029, 8.558], [0.841, 7.789, 7.063], [8.214, 6.169, 5.436], [1.482, 3.083, 5.832], [4.394, 7.444, 10.936], [3.61, 10.496, 13.117], [6.249, 7.796, 6.125], [5.566, 3.624, 7.081], [1.847, 5.234, 9.298], [6.528, 7.777, 12.262], [1.139, 0.539, 9.597], [2.477, 4.132, 6.6], [10.492, 2.224, 7.775], [8.827, 4.233, 14.78], [2.471, 0.089, 11.948], [2.633, 9.013, 9.81], [4.955, 4.17, 12.415], [5.664, 2.043, 7.393], [4.088, 3.887, 6.452], [4.992, 8.235, 8.452], [1.659, 9.974, 10.715], [6.736, 4.058, 6.032], [0.24, 5.33, 9.668], [9.41, 3.754, 5.849], [3.996, 1.028, 22.747], [9.626, 1.202, 20.65], [2.584, 6.284, 23.232], [4.355, 6.412, 16.824], [2.907, 9.796, 21.008], [9.205, 2.786, 24.711], [9.207, 9.782, 24.712], [5.431, 9.739, 20.816], [1.469, 1.035, 22.946], [6.72, 4.536, 22.947], [1.147, 9.786, 24.758], [5.006, 4.474, 17.065], [10.5, 1.034, 24.338], [5.364, 4.663, 19.134], [6.928, 5.859, 17.251], [2.585, 9.784, 23.232], [7.132, 9.735, 17.258], [9.206, 6.286, 24.714], [1.536, 6.278, 17.637], [6.877, 6.23, 19.462], [10.663, 6.065, 20.579], [8.208, 4.45, 19.098], [8.147, 6.254, 21.103], [3.22, 0.861, 18.65], [4.353, 8.038, 20.638], [2.816, 7.734, 16.849], [9.248, 8.029, 22.754], [3.955, 9.782, 24.705], [9.248, 1.03, 22.755], [1.146, 2.786, 24.759], [9.497, 8.094, 20.634], [5.726, 7.998, 18.909], [3.404, 10.842, 16.513], [6.721, 1.037, 22.946], [3.995, 4.532, 22.748], [1.467, 4.534, 22.944], [5.248, 8.034, 24.333], [4.358, 9.037, 16.447], [7.836, 9.786, 23.239], [2.583, 2.786, 23.231], [8.099, 9.723, 21.107], [6.394, 2.785, 24.76], [0.523, 7.972, 19.267], [8.044, 2.81, 21.129], [1.702, 1.733, 16.457], [5.248, 1.034, 24.332], [10.5, 4.534, 24.338], [6.789, 2.698, 19.421], [10.601, 2.922, 20.839], [1.47, 8.034, 22.945], [6.721, 8.036, 22.948], [3.98, 4.389, 20.663], [5.248, 4.534, 24.332], [6.395, 6.284, 24.76], [4.934, 4.32, 15.072], [6.959, 9.83, 19.437], [8.175, 7.969, 19.165], [7.835, 2.786, 23.238], [3.953, 2.783, 24.702], [3.955, 6.286, 24.703], [1.148, 6.284, 24.758], [10.5, 8.034, 24.337], [10.695, 3.684, 17.55], [9.431, 4.43, 20.738], [3.997, 8.03, 22.747], [5.338, 2.806, 20.812], [2.847, 6.404, 21.046], [9.245, 4.533, 22.755], [7.836, 6.285, 23.24], [6.395, 9.787, 24.759], [4.194, 1.021, 20.528], [1.926, 9.514, 17.094], [1.833, 7.135, 12.217], [4.969, 9.973, 10.412], [1.65, 6.406, 19.436], [3.292, 3.455, 17.61], [3.055, 0.35, 14.553], [10.539, 9.92, 20.705], [10.264, 6.157, 13.888], [5.424, 6.354, 20.903], [7.134, 10.225, 14.557], [5.752, 0.986, 19.122], [8.293, 1.777, 16.094], [2.669, 4.878, 13.773], [3.031, 7.807, 19.003], [2.133, 4.63, 19.484], [1.572, 6.347, 13.672], [1.621, 9.889, 19.248], [1.581, 2.66, 17.915], [2.928, 2.688, 21.084], [8.455, 3.939, 16.816], [6.068, 7.788, 16.809], [6.989, 0.596, 16.005], [6.55, 3.17, 17.412], [0.701, 1.409, 18.968], [2.048, 7.462, 14.942], [4.244, 8.99, 13.118], [4.485, 4.102, 10.481]]}, "run_times": ["melt and quench of 2 cells with the learned potential PET-MAD, 64 runs (170 atoms): 2,502 to 6,261 s each on 4 vCPUs (AMD EPYC, Intel Xeon).", "r²SCAN relaxation, 128 runs (170 atoms): 121 to 1,230 s each on 16 vCPUs (AMD EPYC, Intel Xeon).", "HSE06 single point, 4 runs (170 atoms): 420 to 879 s each on 16 vCPUs (AMD EPYC)."]}